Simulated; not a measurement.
{"formula": "CuMg2TeO6", "space_group": "P1", "property": "effective masses", "method": {"name": "r²SCAN without spin–orbit coupling or phonons, as the bare bands' conductivity masses, averaged over each edge's carriers at 300 K", "program": "The DFT code and BoltzTraP2 26.3.1"}, "notes": ["A carrier's mass is the harmonic mean over directions.", "The distance to the next band is the least at one k-point, among the states within 0.1 eV of the edge.", "The moments are held in their order, which a real crystal may have lost at 300 K. Another order, even of nearly the same energy, can halve or double a heavy mass.", "Values are capped at 50 mₑ. A heavier mass is only rough, and the interpolation's noise can make it far too light.", "The remaining notes are on the crystal's structure and ground state.", "r²SCAN can choose the wrong magnetic order, or give one to a crystal that really has none."], "caution": "Some of these results are doubtful; see the notes after them.", "structure": {"cell": {"a": 5.014, "b": 5.212, "c": 5.339, "alpha": 63.74, "beta": 89.63, "gamma": 62.1}, "sites": [["Cu", "1a", 0, 0, 0], ["Mg", "1a", 0.2101, 0.5729, 0.6203], ["Mg", "1a", 0.7401, 0.5412, 0.1491], ["Te", "1a", 0.5146, 0.9749, 0.5315], ["O", "1a", 0.1403, 0.0778, 0.3088], ["O", "1a", 0.2893, 0.1016, 0.7955], ["O", "1a", 0.4429, 0.4131, 0.3395], ["O", "1a", 0.5893, 0.534, 0.7872], ["O", "1a", 0.7903, 0.8087, 0.3119], ["O", "1a", 0.8978, 0.8008, 0.8086]], "relaxed_in": "r²SCAN", "starting_structure": "a calculated one from the Alexandria database"}, "values": {"electron_mass_mₑ": 16, "electron_masses_by_direction_mₑ": {"at 6° from a": 8.9, "at 8° from c": 17, "at 9° from the normal to the ac plane": "over 50"}, "electron_density_of_states_mass_mₑ": 13, "effective_density_of_conduction_states_at_300_K_per_cm3": 1.2e+21, "distance_to_the_next_conduction_band_of_its_spin_eV": 1.45, "hole_mass_mₑ": 13, "hole_masses_by_direction_mₑ": {"at 25° from [1−11]": 7.0, "at 4° from a": 18, "at 16° from [1−1−1]": 36}, "hole_density_of_states_mass_mₑ": 9.8, "effective_density_of_valence_states_at_300_K_per_cm3": 7.7e+20, "distance_to_the_next_valence_band_of_its_spin_eV": 0.37}, "ground_state": {"method": "r²SCAN", "program": "dft", "energy_above_hull_meV_per_atom": 46, "magnetic_order": "antiferromagnetic"}, "notes_on_the_results": {"notes": ["Electrons: 8.92 mₑ at 6° from a, 16.9 at 8° from c and 61 at 9° from the normal to the ac plane, with a harmonic mean of 16.0. Their density-of-states mass, with all bands and valleys, is 13.4 mₑ. At the edge's own wavevector, the next band of its spin lies 2.62 eV higher. Among the states within 0.1 eV of the edge, that vertical distance falls to about 1.45 eV.", "The gap of these bands, 1.23 eV, is well under HSE06's, 3.77, but HSE06 can overstate the gaps of such compounds, so either may be the nearer.", "The magnetic cell is twice as large as the crystal's primitive cell. That folds the bands, so the next band can be the same one, brought from another wavevector.", "The remaining notes are on the crystal's structure and ground state.", "Without a U, the gap in r²SCAN of a compound with moments on an open d shell can be several times too narrow."], "on_the_method": {"known_error": "We have no test on magnets or on bands as narrow as its electrons' and holes', whose masses depend strongly on the functional, and whose real carriers often hop as small polarons."}}, "run_times": {"this_property": ["r²SCAN single point with band energies, 5 runs (20 atoms, 192 k-points, spin-polarised): from 34 s (bands at 1 k-point) to 1.7 min (bands at 320 k-points) on 16 vCPUs (AMD EPYC), summing to 6.4 min.", "BoltzTraP2, band interpolation and Boltzmann transport (20 atoms, 6 bands, 367 irreducible k-points): 5 s on 4 vCPUs (Intel Xeon).", "Together these used 1.7 vCPU-hours."]}}